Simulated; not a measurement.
{"formula": "LaY2Sn", "space_group": "P4/mmm", "property": "magnetic ground state among collinear orders", "method": {"name": "r²SCAN", "program": "dft", "known_error": "On metals with no moment on V to Ni or in an f shell in our tests, it told rightly whether a magnet has a net moment or is an antiferromagnet in 4 of 7, gave moments to 7 of 18 that have no magnetic order, and made weak magnets' moments several times too large. Its competing phases and elements may have used any of our builds. Put on one zero, their energies agreed within 0.13 meV per atom in nine of ten, but about one magnetic run in fifty ended in another state."}, "notes": ["The moments are spins alone, and a site's is that within a sphere whose radius is about 0.4 of its atom's shortest bond.", "The values with spin–orbit coupling rest on a further run, with no atom moved and the spins started along c. All the others leave it out."], "caution": "Some of these results are doubtful; see the notes after them.", "values": {"magnetic_order": "ferromagnetic", "kind_of_order_is_decided_in_this_method": true, "net_moment_μB_per_formula_unit": 1.52, "magnetisation_T": 0.15, "site_moments_μB": {"La": 0.27, "Y": 0.35, "Sn": -0.03}, "spin_polarisation_at_fermi_level_percent": -5, "with_spin_orbit": {"sizes_of_spin_moments_μB": {"La": 0.28, "Y": 0.36}, "net_spin_moment_μB_per_formula_unit": 1.57}, "without_it_on_the_same_k_points": {"sizes_of_spin_moments_μB": {"La": 0.28, "Y": 0.36}, "net_spin_moment_μB_per_formula_unit": 1.56}, "list_of_orders": [{"order": "parallel spins", "energy_meV_per_magnetic_atom": 0}, {"order": "spins opposed in none of the Y–Y pairs at 4.81 Å and half at 4.98 Å (no moment on La and 0.4 μB on only half of the Y)", "energy_meV_per_magnetic_atom": 3.5}, {"order": "spins opposed in all of the Y–Y pairs at 4.81 Å and none at 4.98 Å (no moment on La and 0.2 μB on Y)", "energy_meV_per_magnetic_atom": 11.5}, {"order": "no moments", "energy_meV_per_magnetic_atom": 13.4}]}, "structure": {"cell": {"a": 4.982, "c": 4.809}, "sites": [["La", "1a", 0, 0, 0], ["Y", "2e", 0, 0.5, 0.5], ["Sn", "1c", 0.5, 0.5, 0]], "relaxed_in": "r²SCAN", "starting_structure": "a calculated one from the Alexandria database"}, "ground_state": {"method": "r²SCAN", "program": "dft", "energy_above_hull_meV_per_atom": 114}, "notes_on_the_results": {"notes": ["By their coarse meshes of k-points, the list's energies can be several meV off.", "The polarisation is averaged over about 0.1 eV, and is negative since it favours the minority spin.", "DFT often gives a metal weak moments that the real one lacks, so this one's may not be real.", "This is the lowest state found from nine collinear starts. The list's distances and energies, per La or Y atom, are from rougher runs with fewer k-points, on the structure relaxed from parallel spins. With the two compared states relaxed and with the full k-points, the best other state lies 5.0 meV per La or Y atom higher."]}}